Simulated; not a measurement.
{"formula": "Ti12Sn3Bi", "space_group": "Pmmm", "property": "relaxed structure and formation energy", "method": {"name": "r²SCAN", "program": "dft", "known_error": "On alloys and other crystals with few anions or none in our tests, it missed measured formation enthalpies by 0.05 eV per atom and volumes by 1.5% on average. Its competing phases and elements may have used any of our builds. Put on one zero, their energies agreed within 0.13 meV per atom in nine of ten, but about one magnetic run in fifty ended in another state."}, "notes": ["A learned potential took the relaxation's first steps, and DFT finished it. No distortion of lower symmetry was looked for, except any that an order of spins or orbitals brings, so the crystal may be unstable against one.", "The values with spin–orbit coupling rest on a further run, with no atom moved and the spins started along c. All the others leave it out.", "The hull is built from a list of measured and predicted phases of these elements, in the same method. Most of those were relaxed by a learned potential and then loosely by DFT, which in a few left the potential's cell as it was.", "In our tests the cohesive energies of 22 transition metals missed by 0.4 eV per atom on average, and a compound carries its elements' errors in proportion.", "Without spin–orbit coupling, which lowers free atoms of Tl, Pb, Bi and Po, the cohesive energy is too high.", "The states at the Fermi level are averaged over about 0.1 eV.", "A label such as Ti1 counts that element's sites, in the structure's order.", "The formation energy is relative to ω-Ti (lower in r²SCAN than its usual form), grey Sn and rhombohedral Bi.", "Our list of phases has no other structure of this formula, so none was compared.", "r²SCAN puts grey tin, the reference for Sn, about 0.1 eV per atom too far below white tin, the metal (against the real difference in Mehl et al., arXiv:2010.07168). So a metal's formation energy can be about 0.1 eV too high for each Sn atom, as our fit to measured intermetallics also finds, with a wide scatter. That changes its energy above the hull only where elemental Sn is a competing phase.", "r²SCAN can give a metal moments that are too large, or that the real one lacks, and can choose the wrong order."], "values": {"formation_energy_eV_per_atom": -0.303, "energy_above_hull_meV_per_atom": 2, "cohesive_energy_eV_per_atom": 4.57, "band_gap_eV": 0.0, "states_at_fermi_level_per_eV_per_atom": 0.78, "unenhanced_sommerfeld_coefficient_mJ_per_K2_per_mol_of_atoms": 1.83, "density_g_per_cm3": 6.42, "volume_Å3_per_atom": 18.42, "magnetic_order": "ferromagnetic", "kind_of_order_is_decided_in_this_method": true, "net_moment_μB_per_formula_unit": 13.45, "formation_energy_with_spin_orbit_eV_per_atom": -0.295, "band_gap_with_spin_orbit_eV": 0.0, "states_at_fermi_level_with_spin_orbit_per_eV_per_atom": 0.78, "dimensions_of_bonding": 3, "is_polar": false, "nearest_neighbours_Å": {"Ti–Ti": 2.58, "Ti–Sn": 2.93, "Ti–Bi": 2.96}, "neighbours": {"Ti1 and Ti3": "10 Ti (2 at 2.62 to 2.65 and 8 at 3.20 to 3.24 Å) and 4 Sn at 2.95 Å", "Ti2 and Ti4": "10 Ti (2 at 2.58 to 2.70 and 8 at 3.23 to 3.27 Å), 2 Sn at 2.94 Å and 2 Bi at 2.96 to 2.97 Å", "Ti5": "10 Ti (2 at 2.62 to 2.67 and 8 at 3.20 to 3.27 Å), 3 Sn (1 at 2.93 and 2 at 2.95 Å) and 1 Bi at 2.99 Å", "Sn1 and Sn2": "12 Ti at 2.93 to 2.95 Å [icosahedron]", "Bi": "12 Ti (4 at 2.96, 4 at 2.97 and 4 at 2.99 Å) [icosahedron]"}, "lowest_mixture_of_other_formulas": [{"formula": "Ti3Sn", "space_group": "Pm-3n", "share_of_atoms": 0.75, "formation_energy_eV_per_atom": -0.344, "structure_is_by_analogy": true}, {"formula": "Ti3Bi", "space_group": "C2/m", "share_of_atoms": 0.25, "formation_energy_eV_per_atom": -0.189, "structure_is_from": "our own calculations"}], "energy_above_that_mixture_meV_per_atom": 2}, "structure": {"cell": {"a": 5.281, "b": 5.282, "c": 10.566}, "sites": [["Ti", "2i", 0.2505, 0, 0], ["Ti", "2j", 0.2444, 0, 0.5], ["Ti", "2r", 0, 0.5, 0.1252], ["Ti", "2r", 0, 0.5, 0.3731], ["Ti", "4v", 0.5, 0.2477, 0.2468], ["Sn", "1f", 0.5, 0.5, 0], ["Sn", "2q", 0, 0, 0.2499], ["Bi", "1h", 0.5, 0.5, 0.5]], "relaxed_in": "r²SCAN", "before_relaxation": {"source": "a calculated one from the Alexandria database", "space_group": "Pmmm", "cell": {"a": 5.248, "b": 5.252, "c": 10.515}, "sites": [["Ti", "2i", 0.2507, 0, 0], ["Ti", "2j", 0.2451, 0, 0.5], ["Ti", "2r", 0, 0.5, 0.123], ["Ti", "2r", 0, 0.5, 0.3711], ["Ti", "4v", 0.5, 0.2489, 0.2466], ["Sn", "1f", 0.5, 0.5, 0], ["Sn", "2q", 0, 0, 0.2502], ["Bi", "1h", 0.5, 0.5, 0.5]]}}, "run_times": {"relaxation_and_ground_state": ["The learned potential PET-MAD, first guess at the structure, which DFT may not use (16 atoms): 12 s on 4 vCPUs (Intel Xeon).", "r²SCAN single point, 2 runs (16 atoms): 24 s (144 k-points, light settings) and 32 s (36 k-points, spin-polarised) on 4 vCPUs (AMD EPYC).", "r²SCAN single point, 48 runs (spin-polarised): from 13 s (16 atoms, 144 k-points, light settings) to 3.2 min (32 atoms, 72 k-points, light settings) on 16 vCPUs, summing to 37 min.", "r²SCAN relaxation, 4 runs (spin-polarised): from 40 s (16 atoms, 144 k-points, 5 steps) to 3.9 min (32 atoms, 64 k-points, 8 steps) on 16 vCPUs (AMD EPYC), summing to 8.5 min.", "r²SCAN single point, 4 runs (16 atoms, 144 k-points, spin-polarised, light settings): 59 s to 3.4 min each on 16 vCPUs (AMD EPYC), summing to 7.7 min.", "r²SCAN single point with band energies (16 atoms, 384 k-points, bands at 162 k-points, spin-polarised): 65 s on 16 vCPUs (AMD EPYC).", "r²SCAN single point with density of states (16 atoms, 64 k-points, 512-point k-mesh for the density of states, spin-polarised): 23 s on 16 vCPUs (AMD EPYC).", "r²SCAN+SOC single point with density of states (16 atoms, 64 k-points, 512-point k-mesh for the density of states): 1.9 min on 16 vCPUs (AMD EPYC).", "Together these used 15 vCPU-hours."]}}